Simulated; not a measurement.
{"step": "HCl* → Cl* + H*", "covered_by": "C*, 6 in the cell, or 5.3 a nm²", "face": "Mo(110)", "about": "Part of a network of reactions for the thermal atomic layer deposition of Mo on itself. The slab was cut from the crystal at rev-vdW-DF2's lattice (a = 3.149 Å), and is 6.7 Å thick, with its lowest 50% of atoms held. In rev-vdW-DF2's tests of this slab with Cl, CO and an adatom, a finer k-mesh than the energies' moved an energy of adsorption by up to 0.03 eV (1.5%), a wider cell (where the site was the same) by 0.02 eV (0.8%), and more held layers by 0.02 eV (0.9%), where the percentages are of those energies' mean size. ", "method": "Plane-wave PAW DFT in our DFT code. rev-vdW-DF2 made the structures and vibrations, from starts that learned potentials proposed, and r²SCAN+rVV10, optB88-vdW and RPBE are single points on those structures. optB88-vdW is close kin to rev-vdW-DF2, so their agreement shows little. RPBE has no dispersion, so it binds large fragments too weakly, to the slab and to each other. A star marks what is adsorbed. Energies are electronic, with no zero-point energy unless they say so. PET-MAD ran with D3 dispersion. The slab is Mo64, with its lowest 32 atoms held, in a cell of 1.12 nm² by 25 Å, with a dipole correction. Its k-mesh is 2×2 shifted for structures and 3×3 for energies, which are extrapolated from a Gaussian smearing of 0.2 eV. Each energy had a search for lower electronic states. rev-vdW-DF2's also tested for a magnet, and the other methods have spin only where it found one. In a bond or a structure the slab's atoms are marked (s) and the layer's (l), and z is from the slab's highest atom under the layer alone. Atoms count as bonded within 1.22 times the sum of their covalent radii plus 0.1 Å, and hollows of different stacking aren't told apart. Wavenumbers are with the slab held still, so by the reduced mass the stretch of a bond to one of its atoms is too low, by up to about half where that atom is much the lighter. The layer is held still too, so the stretch of a heavy atom's bond to one of its light atoms can be several times too low. The layer's copies are spectators, and whatever the equation names is added to them. Every structure has that same count, which stay whole on the slab but are arranged anew, and its energy is taken against the layer alone, as its own search arranged it, which needn't be the lowest way. What is added can squeeze the spectators into the rest of a small cell, which can cost more than on a wide face at this coverage. Only a metal atom that is added, bare or in a complex, may bond to spectators, and not if one of its ligands is their like. Any other bond to one counts as another species, and so as another step. Whether such a layer would form, or last at a process's temperature, isn't tested here. Each reactant and product is at its lowest found, in a cell of its own with the whole layer.", "the_layer_alone_in_rev-vdW-DF2": {"copies_by_their_bonds": {"C to 5 Mo": 3, "C to 4 Mo": 2, "C to 3 Mo": 1}}, "search": "The learned potential PET-MAD began 18 scans and 40 guesses with the bonds half made, tried tops in 112 further arrangements of the spectators, and refined the lowest. DFT tried 3 of its lowest paths, and a lower one may exist. Moves between sites, of the spectators too, are taken to be faster than the step.", "known_errors": ["Against 15 barriers of small molecules on Ru, Rh, Ir and NiAl, derived from measurements (three are those of functionals that match molecular beams, one of them RPBE), the mean absolute error was 0.41 eV (46% of the mean size) in rev-vdW-DF2, 0.50 (55%) in r²SCAN+rVV10, 0.35 (39%) in optB88-vdW and 0.16 (18%) in RPBE. On average rev-vdW-DF2 put the 7 from the gas 0.56 eV (77%) too low, the 5 splittings on the surface 0.29 eV (31%) too low and the 3 recombinations 0.28 eV (22%) too high. In rev-vdW-DF2, 29 differences between them of over 0.2 eV (0.87 on average) were 58% off, and 86% had the right sign. So rev-vdW-DF2 missed our pass mark (0.2 eV and 25%, with differences under 50% off and 85% right in sign). RPBE met it. Trends between faces are barely tested. No measured case had a halogen, a precursor or a large ligand, or was on Mo or a silicide.", "That check is of clean faces. Among spectators only two values were checked, water's binding among O on Ru and CO's barrier to burning among O on Rh (with 0.44 of a layer, against the measured 0.5), and the mean absolute error was 0.18 eV (20% of the mean size) in rev-vdW-DF2, 0.33 (37%) in r²SCAN+rVV10, 0.18 (21%) in optB88-vdW and 0.27 (30%) in RPBE. These are too few for a pass.", "A lower arrangement may exist. A fragment that is no step's reactant has seldom had such a start.", "Of 161 random states and tops on covered faces, a search twice as long from another seed found one lower by over 0.1 eV for 29 (18%), by 1.12 eV at most, and only a higher one for 25. It found one for 1 of the 2 that had none.", "In 14 random cases with no spin in the narrower cells, VASP's r²SCAN+rVV10 gave the saddles' heights over their two ends within 0.008 eV of this program's on average (1.0% of their mean size), and 0.04 eV at worst."], "outcome": "The top is a saddle that was converged on DFT's forces, with a negative curvature along its mode. DFT relaxations from its two sides gave the structures before and after it. Those could stop at 0.05 eV/Å, so either may be a shelf and no true minimum. The saddle's mode hardly changes the reacting Cl–H distance, so it's mainly another motion, such as a turn, a slide or an approach to the slab.", "top_above_the_reactants_eV": {"covered": {"rev-vdW-DF2": 0.05, "r²SCAN+rVV10": 0.05, "optB88-vdW": 0.04, "RPBE": 0.0, "range": "0.05 eV, of values near zero (0.01 eV without RPBE)"}}, "top_above_the_free_molecule_eV": {"covered": {"rev-vdW-DF2": -0.33, "r²SCAN+rVV10": -0.39, "optB88-vdW": -0.35, "RPBE": 0.09, "range": "0.48 eV, 166% of their mean size (0.06 eV without RPBE)", "signs": "differ, but only by RPBE's"}}, "top_above_the_products_eV": {"covered": {"rev-vdW-DF2": 2.59, "r²SCAN+rVV10": 2.74, "optB88-vdW": 2.64, "RPBE": 2.5, "range": "0.24 eV, 9% of their mean size (0.15 eV without RPBE)"}}, "reaction_energy_eV": {"covered": {"rev-vdW-DF2": -2.54, "r²SCAN+rVV10": -2.69, "optB88-vdW": -2.6, "RPBE": -2.5, "range": "0.19 eV, 7% of their mean size (0.15 eV without RPBE)", "signs": "agree"}, "clean": {"rev-vdW-DF2": -2.49, "r²SCAN+rVV10": -2.68, "optB88-vdW": -2.47, "RPBE": -2.27}}, "rates": {"about": "By transition-state theory, at kT/h over the highest in free energy of the top and the two sides, with no tunnelling, diffusion or count of equivalent paths. Where two fragments meet, a constant is per site, and is to be multiplied by both coverages. The adsorbate's atoms vibrate harmonically on a rigid slab, with imaginary modes and those under 50 cm⁻¹ raised to that, which understates the entropy of what is loosely bound. They leave out the layer's own vibrations and the entropy of its arrangements.", "°C": [200, 300, 400], "forward": {"rev-vdW-DF2_zero_point_change_to_the_top_eV": -0.01, "rev-vdW-DF2_prefactor_over_the_top_at_300_°C_per_s": "5.3e+12", "log10_rate_constant_per_s": {"rev-vdW-DF2": [12.3, 12.4, 12.5], "r²SCAN+rVV10": [12.3, 12.4, 12.4], "optB88-vdW": [12.5, 12.5, 12.6], "RPBE": [12.8, 12.8, 12.8], "range": [0.5, 0.4, 0.4], "range_without_RPBE": [0.2, 0.1, 0.2]}}, "backward": {"rev-vdW-DF2_zero_point_change_to_the_top_eV": -0.02, "rev-vdW-DF2_prefactor_over_the_top_at_300_°C_per_s": "2.3e+14", "log10_rate_constant_per_s": {"rev-vdW-DF2": [-13.1, -8.2, -4.8], "r²SCAN+rVV10": [-14.8, -9.6, -6.0], "optB88-vdW": [-13.7, -8.7, -5.2], "RPBE": [-12.2, -7.5, -4.2], "range": [2.6, 2.1, 1.8], "range_without_RPBE": [1.7, 1.4, 1.2]}}, "from_the_gas": {"about": "Of an ideal gas that is trapped at every collision, and then either leaves or takes this step, on 15 sites a nm². It assumes a free way to where the path begins, which may be a ready hole in the layer, so the real chance may be orders of magnitude lower.", "collisions_per_site_and_s_at_10_Pa": [13000.0, 12000.0, 11000.0], "log10_chance_per_collision_if_the_way_in_is_free": {"rev-vdW-DF2": [0.0, 0.0, -0.1], "r²SCAN+rVV10": [0.0, 0.0, 0.0], "optB88-vdW": [0.0, 0.0, 0.0], "RPBE": [-2.8, -2.5, -2.2], "range": [2.8, 2.5, 2.2], "range_without_RPBE": [0.0, 0.0, 0.1]}}}, "in_rev-vdW-DF2": {"apart": {"HCl*": "Cl to 1 Mo", "Cl*": "Cl to 3 Mo", "H*": "H to 3 Mo"}, "along_the_path": {"before": {"eV_against_the_top_on_the_structures_mesh": -0.05, "parting_Cl1–H2_Å": 1.31, "bonded": "Cl to 1 Mo"}, "top": {"eV_against_the_top_on_the_structures_mesh": 0.0, "parting_Cl1–H2_Å": 1.3, "bonded": "Cl to 1 Mo"}, "after": {"eV_against_the_top_on_the_structures_mesh": -2.28, "parting_Cl1–H2_Å": 3.1, "bonded": "Cl to 3 Mo; H to 3 Mo"}}, "at_the_top": {"bonds_to_the_slab_Å": {"Cl1–Mo(s)": [2.81]}, "own_bonds_Å": {"Cl1–H2": 1.3}, "bader_charge_e": 0.02, "bader_charges_e": {"Cl1": -0.28, "H2": 0.3}, "work_function_eV": {"the_layer_alone": 5.18, "with_it": 4.79}, "wavenumbers_cm-1": "114i 49 56 103 290 2744", "to_the_nearest_spectators_Å": ["Cl1–C(l) 3.40", "Cl1–C(l) 3.43", "Cl1–C(l) 4.38"], "structure_Å": "Cl1 0.00 0.00 2.71; H2 1.26 -0.27 2.85; Mo(s) -0.10 -0.05 -0.10; C(l) -1.07 -1.84 0.06; C(l) -1.92 0.89 0.01; C(l) 3.51 1.10 0.33"}}, "notes": ["On the clean face's lowest proposed path DFT found no saddle, as it only falls towards the products, so there is no top to compare."], "doubts": ["The barrier to getting through the layer from the gas has no estimate here, and may be what limits this step.", "Some of these results are doubtful; see the notes after them."], "notes_on_the_results": {"doubts": ["In rev-vdW-DF2 2 of 6 starts of HCl* didn't stay as they were. The lowest of those became Cl* + H*, 2.23 eV below the given state, which may be short-lived.", "In rev-vdW-DF2 4 of 5 starts of HCl* on the clean face didn't stay as they were. The lowest of those became Cl* + H*, 2.54 eV below the given state, which may be short-lived.", "Cl*, with the layer, moves an atom of the slab by about 1.16 Å, so it doesn't simply lie on the face as that was cut.", "H*, with the layer, moves an atom of the slab by about 1.59 Å, so it doesn't simply lie on the face as that was cut."]}, "run_times": ["a search for a fragment's layers with the learned potential PET-MAD (82 atoms): 2,179 s on 16 vCPUs (AMD EPYC).", "anneals by molecular dynamics, and relaxations with a learned potential, and not DFT (70 atoms): 123 s on one shared H100.", "relaxations with a learned potential, and not DFT (70 atoms): 2 s on one shared H100.", "rev-vdW-DF2 relaxation of a slab in our DFT code, 4 runs (70 atoms): 46 to 97 s each on 16 vCPUs (AMD EPYC).", "rev-vdW-DF2 single point on a slab in our DFT code, with a search for lower electronic states, 4 runs (70 to 72 atoms): 46 to 399 s each on 16 vCPUs (AMD EPYC, Intel Xeon).", "a search for a fragment's poses with the learned potential PET-MAD (66 atoms): 84 s on 16 vCPUs (AMD EPYC).", "a search for a step's saddles with the learned potential PET-MAD, 2 runs (66 to 72 atoms): 232 to 1,014 s each on 16 vCPUs (AMD EPYC, Intel Xeon).", "a search for a fragment's poses among spectators with the learned potential PET-MAD (72 atoms): 205 s on 16 vCPUs (AMD EPYC).", "rev-vdW-DF2 search for a saddle and its ends in our DFT code, with the learned potential PET-MAD choosing the steps (72 atoms): 1,301 s on 16 vCPUs (AMD EPYC).", "r²SCAN+rVV10 single point on a slab in our DFT code, with a search for lower electronic states, 2 runs (70 to 72 atoms): 249 to 641 s each on 16 vCPUs (Intel Xeon).", "optB88-vdW single point on a slab in our DFT code, with a search for lower electronic states, 2 runs (70 to 72 atoms): 47 to 188 s each on 16 vCPUs (AMD EPYC, Intel Xeon).", "RPBE single point on a slab in our DFT code, with a search for lower electronic states, 2 runs (70 to 72 atoms): 68 to 178 s each on 16 vCPUs (AMD EPYC, Intel Xeon).", "rev-vdW-DF2 force constants of an adsorbate by finite differences in our DFT code (72 atoms): 753 s on 16 vCPUs (Intel Xeon)."]}